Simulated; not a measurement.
{"formula": "Rb3NpPu3S8", "space_group": "R-3m", "property": "Mössbauer parameters", "of": {"nucleus": "237Np"}, "method": {"name": "r²SCAN+rVV10", "program": "dft", "known_error": "In our tests its isomer shifts missed 6 measured ones by 6 mm/s on average, of a range of 92."}, "notes": ["The parameters are for atoms at rest. They are calculated with harder PAW data than usual. Velocities are for the γ ray of 59.54 keV. The coupling is eQVzz, for the ground level's tabulated quadrupole moment Q of +3886 mb (Stone, IAEA, INDC(NDS)-0833, 2021).", "The isomer shift is against NpAl₂, from the density at the nucleus by a straight line that is fitted to the measured shifts of 6 sites. So few sites, of which only one is in a metal, make the known error itself unsure. The one of Np(VI) was missed by 16 mm/s when it was left out of the fit. We haven't compared this nucleus's calculated couplings with measured ones.", "Spin–orbit coupling is left out, which can move the gradients at and beside Np and Pu. In our tests it moved some heavy elements' by next to nothing, and Bi's in Bi₂Se₃ by over half.", "The gradients are those of the magnetic state, whose order, uneven filling of the orbitals or slight distortion can give a site a gradient or an asymmetry that the structure's symmetry forbids.", "The remaining notes are on the crystal's structure and ground state.", "A partly filled 5f shell has several states in r²SCAN, and a calculation can end in one that is up to 0.1 eV per atom above the lowest, with another gap and another ranking of the magnetic orders.", "The ground state's moments on neptunium and plutonium are the spins alone, without the orbital moments that spin–orbit coupling brings. The real moments on neptunium and plutonium, and their order, may be quite different, or they may vanish.", "r²SCAN puts the filled 5f levels of neptunium and plutonium too high and the empty ones too low, so the real gap may be much wider than r²SCAN's.", "With spin–orbit coupling a gap in r²SCAN+rVV10 is usually too narrow, so it needn't be nearer the real one than the gap without.", "r²SCAN+rVV10 can choose the wrong magnetic order, or give one to a crystal that really has none."], "caution": "The crystal's structure or ground state is in some doubt; see the notes after the results.", "structure": {"cell": {"a": 8.229, "c": 22.963}, "sites": [["Rb", "9d", 0.5, 0, 0.5], ["Np", "3a", 0, 0, 0], ["Pu", "9e", 0.5, 0, 0], ["S", "6c", 0, 0, 0.269], ["S", "18h", 0.1617, 0.8383, 0.0627]], "relaxed_in": "r²SCAN+rVV10", "starting_structure": "a calculated one from the Alexandria database"}, "values": {"sites": {"Np": {"isomer_shift_mm_per_s": 1, "quadrupole_coupling_mm_per_s": null}}}, "ground_state": {"method": "r²SCAN+rVV10", "program": "dft", "energy_above_hull_meV_per_atom": 0, "magnetic_order": "ferromagnetic", "kind_of_order_is_decided_in_this_method": false}, "notes_on_the_results": {"notes": ["At Np the calculation gives a quadrupole coupling eQVzz of +25.57 mm/s, from Vzz = +13.1 along c and η = 0, with Vzz in 10²¹ V/m².", "No quadrupole coupling is given as a value, since the f shell may be partly filled, and this calculation can't be relied on for which of its orbitals are filled.", "No hyperfine field is given, since at Np it usually comes mostly from the 5f electrons' orbital moment, which needs spin–orbit coupling.", "The remaining notes are on the crystal's structure and ground state.", "The magnetic order is undecided, since the lowest states are too close to rank with confidence."]}, "run_times": {"this_property": ["r²SCAN+rVV10 single point with electric field gradients (15 atoms, 100 k-points, spin-polarised, 800 eV cutoff): 4.1 min on 16 vCPUs (Intel Xeon)."]}}